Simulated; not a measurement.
{"formula": "Mn2Pd3Al", "space_group": "P2/m", "property": "plasma frequency and Fermi velocity", "method": {"name": "r²SCAN", "program": "The DFT code and BoltzTraP2 26.3.1", "known_error": "In our tests on 28 metals, its plasma frequencies missed the measured ones by 13% in the median and were mostly too high, most of all in the magnets Fe and FeSn, at 1.7 and 2.6 times the measured."}, "notes": ["BoltzTraP2 interpolated the bands from 6852 irreducible k-points. The sums over the Fermi surface are at 300 K, without spin–orbit coupling. The plasma frequency is Drude's, unscreened. All electrons are taken to have one mean free path λ, which isn't calculated. Correlations that make electrons heavier are left out.", "These are the figures of the magnetic order that is given, and can change much with that order.", "The remaining notes are on the crystal's structure and ground state.", "r²SCAN can give a metal moments that are too large, or that the real one lacks, and can choose the wrong order.", "r²SCAN's large moments on Mn made several metals' volumes over 5% too large in our tests."], "structure": {"cell": {"a": 4.537, "b": 2.869, "c": 6.788, "beta": 98.52}, "sites": [["Mn", "2m", 0.1551, 0, 0.3424], ["Pd", "1b", 0, 0.5, 0], ["Pd", "2n", 0.3559, 0.5, 0.6802], ["Al", "1d", 0.5, 0, 0]], "relaxed_in": "r²SCAN", "starting_structure": "a calculated one from the Alexandria database"}, "values": {"plasma_frequency_eV": 2.97, "rms_fermi_velocity_1e5_m_per_s": 3.68, "resistivity_times_mean_free_path_1e-16_ohm_m2": 23.4, "lowest_plasma_frequency_eV": 2.64, "highest_plasma_frequency_eV": 3.32, "resistivity_times_mean_free_path_along_best_axis_1e-16_ohm_m2": 20.8, "resistivity_times_mean_free_path_along_worst_axis_1e-16_ohm_m2": 27.7}, "ground_state": {"method": "r²SCAN", "program": "dft", "energy_above_hull_meV_per_atom": 16, "magnetic_order": "antiferromagnetic"}, "notes_on_the_results": {"notes": ["The plasma frequency is 3.32 eV at 20° from [101], 2.91 at 3° from [10−1] and 2.64 along b, with a root mean square of 2.97. On their own k-mesh, these sums have 0.36 states per eV and atom at the Fermi level.", "The resistivity times λ is 20.8 × 10⁻¹⁶ Ω m² at 6° from [101], 22.7 at 17° from [10−1] and 27.7 along b, with a harmonic mean of 23.4.", "The remaining notes are on the crystal's structure and ground state.", "The crystal's relaxation began in space group Cmmm with 6 atoms in the primitive cell, and didn't keep that symmetry."]}, "run_times": {"this_property": ["r²SCAN single point with band energies, 29 runs (12 atoms, 486 k-points, spin-polarised): from 28 s (bands at 457 k-points) to 1.9 min (bands at 320 k-points) on 16 vCPUs, summing to 24 min.", "BoltzTraP2, band interpolation and Boltzmann transport, 4 runs (12 atoms, 10 bands): from 6 s (116 irreducible k-points) to 26 s (2,414 irreducible k-points) on 4 vCPUs (AMD EPYC), summing to 47 s.", "BoltzTraP2, band interpolation and Boltzmann transport (12 atoms, 10 bands, 6,852 irreducible k-points): 2.8 min on 32 vCPUs (AMD EPYC).", "Together these used 7.9 vCPU-hours."]}}